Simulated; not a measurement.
{"formula": "Y2FeGaC", "space_group": "P4/mmm", "property": "surface energy and work function", "of": {"face": "(1 1 0)", "termination": "half a plane of Y, with FeGaC at 1.76 Å beneath it as cut"}, "method": {"name": "r²SCAN on a slab", "program": "dft", "known_error": "In our r²SCAN tests on four faces of Fe and Ni, work functions were 0.25 to 1.0 eV too low, and Fe's mean surface energy matched measurement; other magnets' are untested."}, "notes": ["The slab was started in the crystal's magnetic order, and no other was tried at the face.", "The surface stress is rough: in our test on one face of a metal, it went from 0.8 to 1.9 N/m with the mesh and the thickness.", "The moments are sizes, for each element's outermost atoms, however deep those lie. Each is within a sphere whose radius is about 0.4 of its atom's shortest bond, so a change in that bond at the face changes the value by that alone.", "The cut leaves half of one plane on each side, and a face that ends in a whole plane can have very different values.", "The cut breaks 15.1 Y–Fe (3.12 Å), 15.1 Y–Ga (3.12 Å), 15.1 Y–Y (3.52 Å) and 7.6 Y–C (2.49 Å) bonds per nm², for the two new faces together.", "The slab is bare and stoichiometric. A learned potential (PET-OMat) chose its cut and starting positions, from which r²SCAN relaxed it, with its middle held. A reconstruction may have been missed, and no other thickness was tried.", "The remaining notes are on the crystal's structure and ground state.", "r²SCAN puts the magnetic metals Cr, Fe and Co too low in energy beside many of their compounds, so one that has been made can seem unstable, most of all where that element is among its competing phases.", "r²SCAN can give a metal moments that are too large, or that the real one lacks, and can choose the wrong order."], "caution": "Some of these results are doubtful; see the notes after them.", "values": {"surface_energy_J_per_m2": 1.87, "work_function_eV": 2.76, "tensile_surface_stress_averaged_over_directions_N_per_m": 0.7, "outer_atoms_move_out_from_slab_middle_A": {"Y": -0.14}, "moment_within_spheres_of_topmost_atoms_μB": {"Fe": 2.21}, "their_moment_within_spheres_in_the_crystal_μB": {"Fe": 2.15}}, "structure": {"cell": {"a": 4.98, "c": 3.756}, "sites": [["Y", "2e", 0, 0.5, 0.5], ["Fe", "1a", 0, 0, 0], ["Ga", "1c", 0.5, 0.5, 0], ["C", "1b", 0, 0, 0.5]], "relaxed_in": "r²SCAN", "starting_structure": "a calculated one from the Alexandria database", "slab": {"atoms": 30, "thickness_A": 10.6, "surface_cell": {"a": 7.51, "b": 7.98, "gamma": 61.9}}}, "ground_state": {"method": "r²SCAN", "program": "dft", "energy_above_hull_meV_per_atom": 30, "magnetic_order": "antiferromagnetic"}, "notes_on_the_results": {"notes": ["The final run, on a finer mesh than the relaxation's, leaves forces of up to 0.11 eV/Å, so the moves are rough.", "Another cut of this face gives 1.82 J/m², as the mean of its two sides."]}, "run_times": {"this_property": ["The learned potential PET-OMat, first guess at the structure, which DFT may not use (10 atoms): 6 s on 4 vCPUs (AMD EPYC).", "The learned potential PET-OMat, screening and relaxations of candidate slabs, 3 runs (at most 96 atoms): from 32 s (1 face) to 4.6 min (12 faces) on 16 vCPUs (AMD EPYC), summing to 7.2 min.", "r²SCAN relaxation in a fixed cell, 5 runs (spin-polarised, cell with vacuum): from 69 s (30 atoms, 25 k-points, 6 steps) to 11 min (60 atoms, 16 k-points, 11 steps) on 16 vCPUs, summing to 27 min.", "r²SCAN single point, 9 runs (spin-polarised): from 16 s (10 atoms, 1,134 k-points) to 6.5 min (30 atoms, 64 k-points, cell with vacuum) on 16 vCPUs, summing to 27 min.", "Together these used 16 vCPU-hours.", "These runs were for 5 cuts of its faces together."]}}